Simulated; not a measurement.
{"material": "amorphous Sb₁₈Se₈₂", "nominal_atomic_percent": {"Sb": 18.0, "Se": 82.0}, "how_its_cells_were_made": "A learned potential (a NEP) cooled 6 melts of about 100 atoms (starting temperature 1200 K) at 0.7 K/ps, under 0.3 GPa, and another, PET-MAD, annealed them. VASP, in r²SCAN+rVV10 without spin, then relaxed each glass's atoms and volume at 0 K. The melts were cooled under a load, which was chosen to bring six trial glasses near their measured densities. So fast a quench leaves more disorder than a real glass has, and the composition may really crystallise or unmix.", "cell": "Number 6 of 6. One cell's values scatter about the glass's.", "atoms_in_the_cell": {"Sb": 18, "Se": 82}, "structure": {"method": "A learned potential's quench, last relaxed in r²SCAN+rVV10 by our DFT code.", "cubic_cell_side_angstrom": 14.562, "positions_angstrom": {"Sb": [[5.78, 11.5, 0.75], [9.75, 2.03, 12.37], [9.58, 11.44, 7.75], [11.77, 11.53, 14.3], [4.73, 8.56, 13.14], [13.48, 8.9, 12.46], [2.02, 5.9, 13.61], [12.19, 12.03, 5.31], [7.18, 7.23, 1.66], [3.42, 2.41, 9.22], [10.23, 13.4, 2.06], [7.01, 3.28, 7.23], [6.37, 4.28, 3.06], [10.16, 8.84, 4.22], [1.06, 13.23, 8.72], [6.35, 12.39, 9.68], [7.58, 8.76, 10.37], [10.7, 6.84, 13.95]], "Se": [[12.51, 13.81, 0.89], [1.63, 7.89, 12.23], [10.43, 4.1, 5.66], [2.09, 2.97, 7.05], [2.77, 10.38, 4.32], [8.23, 12.13, 4.65], [12.3, 1.48, 11.69], [4.51, 9.25, 1.12], [10.82, 14.17, 4.4], [11.62, 5.94, 8.19], [7.45, 0.05, 0.04], [8.82, 9.18, 1.94], [2.66, 14.32, 13.49], [13.61, 7.41, 3.87], [5.26, 0.9, 8.0], [9.28, 5.8, 8.77], [0.01, 12.88, 4.52], [8.66, 0.98, 1.84], [11.45, 6.76, 3.18], [10.84, 2.33, 8.99], [1.24, 11.53, 10.73], [6.29, 10.65, 4.42], [1.97, 8.44, 5.37], [11.8, 10.58, 3.19], [8.61, 5.56, 6.44], [12.55, 7.54, 9.57], [14.38, 12.98, 11.94], [12.21, 12.09, 11.75], [10.94, 3.02, 0.01], [10.09, 0.2, 9.54], [4.79, 4.76, 7.15], [7.85, 9.04, 7.27], [5.66, 13.41, 11.96], [0.22, 5.17, 10.31], [6.15, 6.68, 4.05], [6.14, 6.46, 10.08], [13.24, 6.54, 13.57], [1.84, 5.84, 8.72], [2.22, 13.1, 0.88], [4.02, 14.3, 6.29], [7.32, 8.75, 13.03], [13.97, 10.25, 0.06], [1.07, 0.95, 6.35], [5.32, 10.01, 9.97], [12.06, 9.7, 8.62], [9.87, 2.11, 6.74], [12.73, 2.41, 4.52], [2.99, 6.45, 2.62], [6.94, 1.34, 10.53], [8.81, 11.64, 10.27], [3.37, 2.54, 3.19], [12.51, 9.22, 6.36], [14.55, 3.91, 4.34], [5.87, 10.11, 6.63], [7.82, 13.14, 6.71], [1.82, 0.68, 10.23], [9.2, 14.12, 13.12], [13.32, 1.31, 6.57], [0.98, 6.38, 1.48], [3.01, 4.66, 4.19], [9.87, 5.46, 11.83], [14.09, 5.88, 5.58], [3.33, 12.47, 7.59], [2.63, 2.01, 14.22], [8.68, 5.04, 2.13], [4.56, 5.92, 13.84], [10.73, 9.05, 12.67], [0.88, 11.16, 3.18], [5.71, 2.5, 12.13], [0.61, 2.22, 0.78], [7.29, 3.31, 13.72], [6.89, 2.41, 4.82], [4.22, 13.15, 2.1], [5.71, 6.82, 7.79], [1.38, 3.91, 11.88], [1.34, 1.47, 2.96], [11.53, 13.31, 8.32], [4.49, 11.65, 13.08], [12.88, 3.17, 13.22], [1.11, 9.17, 7.47], [2.5, 8.09, 8.99], [7.73, 5.49, 12.83]]}}, "density": {"method": "The volume that VASP's r²SCAN+rVV10 gave after the learned potential's quench.", "known_error": "It was about 4% under the measured density in 32 chalcogenide glasses and films.", "g_per_cm3": 4.66}, "thermal_conductivity": {"method": "Calculated by the harmonic theory of Allen and Feldman, in r²SCAN+rVV10 without spin, by our plane-wave PAW DFT code. That relaxed the cell's atoms again at its volume, to 0.003 eV/Å, and found its force constants by perturbation theory, at 300 eV and Γ. They were interpolated to 4×4×4 wavevectors. The long-ranged forces of the Born charges are left out in this cell, where the filled and empty levels at that k-point, which may be a defect's, lie within 0.5 eV, and the levels there are smeared by 0.05 eV. A mode's diffusivity sums its couplings to the others by the heat flux, and we gave that sum's delta function a Gaussian's standard deviation of 0.33 meV, which is four spacings of the lower half of the modes. The modes have Bose–Einstein statistics, and the structure is frozen at every temperature. Anharmonicity, the long free paths of sound waves, any electrons' heat and a film's interfaces are left out.", "known_error": "It usually reads low, and it failed its check on changes. For about 35 chalcogenide glasses and films at room temperature, it gave a median of about 0.75 of the measured value, and 0.6 to 1.15 for eight in ten. Most bulk selenides read about 0.7, as did Ge₂Sb₂Te₅, the best-measured film, while one laboratory's films and two Te-rich glasses mostly read high. It followed the changes among bulk Ge–Ga–Se glasses, but among like tellurides it did worse than assuming none. Other temperatures are unchecked, and many such glasses soften or crystallise below 600 K.", "at_300_k_w_per_m_k": 0.131, "along_x_y_and_z_at_300_k_w_per_m_k": [0.125, 0.132, 0.135], "by_temperature_w_per_m_k": {"100 K": 0.122, "150 K": 0.127, "200 K": 0.129, "250 K": 0.13, "300 K": 0.131, "400 K": 0.131, "500 K": 0.132, "600 K": 0.132}}, "run_times": ["r²SCAN+rVV10 relaxation, perturbation theory and Allen–Feldman sums in our DFT code (100 atoms): 999 s on 16 vCPUs (AMD EPYC)."]}